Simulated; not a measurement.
{"property": "core-level binding energies and their shifts (XPS)", "surface": "Ru(0001), with a full layer of H in fcc hollows", "species": "The face's own top atoms, with nothing added.", "structure_from": "r²SCAN+rVV10 in our DFT code relaxed it.", "series": ["Core levels of Ru(0001), changing how the surface is ended"], "slab": "The slab was cut from the bulk crystal, with 4 atomic layers. The lowest 2 are held at the bulk's places. Here its cell has 64 Ru and 16 H in all, on 1.01 nm².", "definition": "A binding energy is the energy that takes one electron out of that atom's core shell, with the other electrons relaxed and the nuclei held, as in the main line of an X-ray photoelectron spectrum (XPS). It counts from the Fermi level. For a shift from a gas, the clean face's work function is added. A shift is this line less the other, so that a positive one is a higher binding energy. Its initial-state part is the change in the depth of the shell's Kohn–Sham level without a hole, and its final-state part is the rest, which is negative where the hole is better screened. Satellites, multiplets and vibrations are left out.", "method": "Plane-wave PAW DFT in VASP 6.6.1, in r²SCAN, RPBE and PBEsol, all on that one structure, with a cutoff of 450 eV, real-space projectors, Gaussian smearing of 0.15 eV, a shifted 3×3 mesh, and the Coulomb kernel cut off across the vacuum. The PAW files are Ru and H. Each energy is the difference of two self-consistent total energies, with and without the hole (ΔSCF). The hole is spherical and has no spin, and the rest of the core is frozen. The runs have no spin. The electron goes to the Fermi level. Our own classical correction, for a charge and its mirror image with the calculated dipole, takes out the repulsion of the hole's periodic images. Charges are Bader's, from critic2, and count the hole's own. They're only a rough guide to a shift, since a hole makes its atom's basin swell, and the border between two atoms of one element moves easily. A bond here is a distance within about 0.4 Å of the sum of two covalent radii.", "scale": "The calculation gives only differences, so each functional is made to match one measured line of each element, which no shift depends on: Ru 3d5/2 at 280 eV from the Fermi level in ruthenium (as given by the X-Ray Data Booklet).", "known_errors": "Our lab check was on faces of metals, clean and with atoms or small molecules. r²SCAN missed 19 measured shifts of the substrate's own top atoms by 0.07 eV on average, or 20% of their mean size (RPBE by 0.06 eV and PBEsol by 0.06 eV), and by 0.1 at most, and had the right sign in 15 of the 15 of 0.2 eV or more. It missed 34 binding energies by 0.20 eV on average, or 0.05% (RPBE by 0.26 eV and PBEsol by 0.27 eV), and by 0.7 at most. In a change of those from one species or surface to another it missed by 0.29 eV, or 23% of the changes' mean size. That met our own marks. On the molecules by which we chose the PAW files, r²SCAN's shifts differed on average from those of all-electron PySCF, whose whole core relaxes, by 0.34 eV for Ru (5%; 3 molecules; 0.07 eV in the final-state part alone). In tests on Al, Cu or Ru, a line moved by 0.02 eV on average and 0.07 at most with the holes twice as far apart, at the same coverage (6 holes, in PBEsol); by 0.01 eV on average and 0.02 at most with a finer k-mesh (6 holes, in PBEsol); by 0.04 eV on average and 0.14 at most with a cutoff of 600 eV and exact projectors (6 holes, in r²SCAN). At the top of a tall species the holes' distance moved one by 0.11 eV. No thicker slab of a metal was tested. A line also depends on its structure: bonds 0.02 Å shorter moved one molecule's Hf 4f by 0.22 eV.", "substrate": {"about": "Its own lines are of a hole in a supercell of 96 atoms of the bulk crystal, at the slab's calculated lattice. The scales' crystals have lattices of their own, so even a pure metal's line can differ a little from the one that sets its scale.", "binding_energy_eV": {"Ru 3d5/2": {"r²SCAN": 279.99, "RPBE": 280.0, "PBEsol": 279.99}}, "clean_face's_work_function_eV": {"r²SCAN": 5.0, "RPBE": 4.84, "PBEsol": 5.03}}, "lines": [{"line": "Ru 3d5/2", "atom": "Ru1", "which_is": "Ru bonded to 3 H and 9 Ru", "atoms_like_it_with_itself": 16, "bond_lengths_ang": {"H": [1.87, 1.87, 1.87], "Ru": "2.62 to 2.70"}, "height_over_the_clean_face's_outermost_heavy_atom_ang": 0.0, "binding_energy_eV": {"r²SCAN": 279.77, "RPBE": 279.79, "PBEsol": 279.76}, "shifts": [{"from": "the substrate's own line", "eV": {"r²SCAN": -0.22, "RPBE": -0.21, "PBEsol": -0.23}, "initial-state_part_in_r²SCAN_eV": -0.17, "final-state_part_in_r²SCAN_eV": -0.05}], "in_r²SCAN": {"bader_charge_without_and_with_the_hole_e": [0.18, -0.14], "correction_for_the_hole's_images_already_included_eV": 0.0}}, {"line": "Ru 3d5/2", "atom": "Ru2", "which_is": "Ru bonded to 12 Ru", "atoms_like_it_with_itself": 16, "bond_lengths_ang": {"Ru": "2.62 to 2.70"}, "height_over_the_clean_face's_outermost_heavy_atom_ang": -2.1, "binding_energy_eV": {"r²SCAN": 280.1, "RPBE": 280.1, "PBEsol": 280.09}, "shifts": [{"from": "the substrate's own line", "eV": {"r²SCAN": 0.1, "RPBE": 0.1, "PBEsol": 0.1}, "initial-state_part_in_r²SCAN_eV": 0.12, "final-state_part_in_r²SCAN_eV": -0.02}], "in_r²SCAN": {"bader_charge_without_and_with_the_hole_e": [0.04, -0.27], "correction_for_the_hole's_images_already_included_eV": 0.0}}], "agreement_of_the_functionals": {"shifts_whose_sign_they_agree_on": 1, "shifts_whose_sign_they_disagree_on": 0, "other_shifts_within_0.1_eV_of_zero_in_one_or_more": 1, "their_mean_span": "0.01 eV, or 8% of the shifts' mean size"}, "structure": {"about": "In Å, with z along the outward normal. The atoms with lines are numbered, and the slab's nearest atoms follow.", "cell_ang": [[10.788, 0.0, 0.0], [-5.394, 9.343, 0.0], [0.0, 0.0, 18.0]], "atoms": ["Ru1 0.00 0.00 0.00", "Ru2 -1.35 0.78 -2.11", "H -1.35 -0.78 1.04", "H 0.00 1.56 1.03", "H 1.35 -0.78 1.03", "Ru -2.70 0.00 -4.22", "Ru 0.00 0.00 -4.22", "Ru -1.35 2.33 -4.22", "Ru 0.00 -1.56 -2.11", "Ru 1.35 0.78 -2.11", "Ru -2.70 0.00 0.00", "Ru -1.35 2.33 0.00", "Ru -4.05 0.78 -2.11", "Ru -2.70 -1.56 -2.11", "Ru -2.70 3.12 -2.11", "Ru 0.00 3.12 -2.11", "Ru -1.35 -2.34 0.00", "Ru 1.35 -2.34 0.00", "Ru 2.70 0.00 0.00", "Ru 1.35 2.34 0.00", "H 2.70 1.56 1.03", "H -2.70 1.56 1.03", "H 0.00 -3.11 1.04"]}, "run_times": ["the ground state of a slab in VASP, in PBEsol and then RPBE and then r²SCAN (80 atoms): 1,348 s on 16 vCPUs (AMD EPYC).", "a core hole of a slab in VASP, in PBEsol and then RPBE and then r²SCAN, 2 runs (80 atoms): 1,307 to 1,328 s each on 16 vCPUs (AMD EPYC).", "a ground state or a core hole in VASP, with no result as it stopped with an error: 14 s on 16 vCPUs (AMD EPYC).", "a ground state or a core hole in VASP, with no result as it ran out of memory, 2 runs: 14 to 15 s each on 16 vCPUs (AMD EPYC).", "the ground state of a crystal in VASP, in PBEsol and then RPBE and then r²SCAN (96 atoms): 3,240 s on 32 vCPUs (AMD EPYC).", "a core hole of a crystal in VASP, in PBEsol and then RPBE and then r²SCAN (96 atoms): 4,464 s on 32 vCPUs (AMD EPYC)."]}